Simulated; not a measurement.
{"formula": "Ru2TiGe", "space_group": "Fm-3m", "property": "relaxed structure and ground state", "method": {"name": "PBE+D3", "program": "dft", "in_general": "The crystal is relaxed with density functional theory in a plane-wave PAW code, using PBE+D3, with spin. That is PBE, a GGA functional, with the D3(BJ) correction for dispersion forces. DFT starts from a learned potential's guess (PET-MAD or PET-OMat) where that lies near the starting structure, and from the starting structure too where the guess goes far. A few collinear magnetic orders are tried wherever a moment survives, and the relaxation keeps the starting symmetry unless such an order lowers it. All this is at 0 K, for perfectly ordered crystals, without zero-point energy, spin–orbit coupling or a Hubbard U."}, "values": {"volume_Å3_per_atom": 13.62, "density_g_per_cm3": 9.83, "formation_energy_eV_per_atom": -0.747, "band_gap_eV": 0.0, "magnetic_order": "none"}, "structure": {"cell": {"a": 6.018}, "sites": [["Ru", "8c", 0.25, 0.25, 0.25], ["Ti", "4a", 0, 0, 0], ["Ge", "4b", 0.5, 0.5, 0.5]], "relaxed_in": "PBE+D3", "starting_structure": "a calculated one from the Materials Cloud three-dimensional crystals database, as copied in the data set Massive Atomic Diversity", "before_relaxation": {"space_group": "Fm-3m", "cell": {"a": 6.007}, "sites": [["Ru", "8c", 0.25, 0.25, 0.25], ["Ti", "4a", 0, 0, 0], ["Ge", "4b", 0.5, 0.5, 0.5]]}}, "notes_on_the_results": {"notes": ["Relaxed Ru₂TiGe: space group Fm-3m, 4 atoms in the primitive cell, 13.62 Å³ per atom, 9.83 g/cm³", "Neighbours: Ru has 4 Ge at 2.61 Å, 4 Ti at 2.61 Å and 6 Ru at 3.01 Å. Ti has 8 Ru at 2.61 Å and 6 Ge at 3.01 Å. Ge has 8 Ru at 2.61 Å and 6 Ti at 3.01 Å.", "Formation energy: −0.747 eV per atom, from hcp Ru (space group P6_3/mmc), ω-Ti (space group P6/mmm; PBE+D3 puts this form 15 meV per atom lower than hcp Ti) and Ge (space group Fd-3m).", "Magnetism: no moments. No lower state came from starting with parallel spins.", "Band gap (PBE+D3): none, as the valence and conduction bands overlap, by at least 0.17 eV. The density of states at the Fermi level, averaged over about 0.1 eV, is 0.03 per eV per atom."]}, "run_times": {"this_calculation": ["PBE+D3 single point, 4 runs (4 atoms): from 2 s (8×8×8 k-mesh, light settings) to 3 s (8×8×8 k-mesh, spin-polarised, light settings) on 4 vCPUs (AMD EPYC), summing to 11 s.", "PBE+D3 relaxation, 2 runs (4 atoms): 4 s (9×9×9 k-mesh, 5 steps) and 7 s (16×16×16 k-mesh, 4 steps) on 4 vCPUs (AMD EPYC).", "PBE+D3 single point with band energies, 3 runs (4 atoms, 9×9×9 k-mesh): from 4 s (bands at 5 k-points) to 5 s (bands at 413 k-points) on 4 vCPUs (AMD EPYC), summing to 14 s.", "s-dftd3, D3 dispersion energies at several volumes (4 atoms): 1 s on 4 vCPUs (Intel Xeon).", "Together these used 2.5 vCPU-minutes."]}}